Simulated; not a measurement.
{"formula": "C12H12BiI3N2", "space_group": "P-1", "property": "Bader charges", "method": {"name": "r²SCAN+rVV10, with Bader's analysis of the density", "program": "our DFT code", "known_error": "In our tests on over 100 crystals, our DFT code's and VASP's mean charges of an element differed by 0.01 e in the median, and by about 0.3 e at most, in perchlorates, where our DFT code's match a calculation with all the electrons."}, "notes": ["Sites are numbered by element in the order of the structure's list, and are given only where an element's atoms differ by 0.05 e or more.", "A Bader charge is not an oxidation state: in a salt it's usually smaller, and in an alloy it also counts how the atoms share the space.", "Our own script averages the atoms' charges, and gives any maximum of the density on a bond between two like atoms of a non-metal or metalloid to those atoms.", "The values leave out spin–orbit coupling.", "The remaining notes are on the crystal's structure and ground state.", "Without spin–orbit coupling, the gap in r²SCAN+rVV10 of a compound of Pb, Bi or Po can be far wider than the real one, as it is in PbTe and Bi₂Te₃.", "With spin–orbit coupling a gap in r²SCAN+rVV10 is usually too narrow, so it needn't be nearer the real one than the gap without."], "caution": "The crystal's structure or ground state is in some doubt; see the notes after the results.", "structure": {"cell": {"a": 9.194, "b": 9.843, "c": 10.822, "alpha": 67.88, "beta": 71.73, "gamma": 83.58}, "sites": [["N", "2i", 0.1224, 0.142, 0.1962], ["N", "2i", 0.2683, 0.2307, 0.7271], ["H", "2i", 0.0062, 0.6812, 0.8864], ["H", "2i", 0.1146, 0.4013, 0.6969], ["H", "2i", 0.1709, 0.5054, 0.0928], ["H", "2i", 0.2626, 0.9789, 0.2807], ["H", "2i", 0.2952, 0.5885, 0.6666], ["H", "2i", 0.2907, 0.4943, 0.3553], ["H", "2i", 0.3671, 0.7502, 0.2788], ["H", "2i", 0.4233, 0.5581, 0.0999], ["H", "2i", 0.4368, 0.0747, 0.7519], ["H", "2i", 0.4221, 0.3502, 0.3933], ["H", "2i", 0.4467, 0.5871, 0.8604], ["H", "2i", 0.4511, 0.1507, 0.2663], ["C", "2i", 0.0975, 0.2865, 0.145], ["C", "2i", 0.1965, 0.3895, 0.1336], ["C", "2i", 0.23, 0.3717, 0.7035], ["C", "2i", 0.248, 0.0966, 0.2374], ["C", "2i", 0.3272, 0.3432, 0.1774], ["C", "2i", 0.3317, 0.4756, 0.686], ["C", "2i", 0.3522, 0.1928, 0.2294], ["C", "2i", 0.4105, 0.1896, 0.7332], ["C", "2i", 0.4081, 0.459, 0.3187], ["C", "2i", 0.4353, 0.4487, 0.174], ["C", "2i", 0.4802, 0.4341, 0.6925], ["C", "2i", 0.4814, 0.7128, 0.2835], ["Bi", "2i", 0.0714, 0.0459, 0.7656], ["I", "2i", 0.0173, 0.7321, 0.4686], ["I", "2i", 0.1935, 0.8338, 0.0251], ["I", "2i", 0.3007, 0.9038, 0.599]], "relaxed_in": "r²SCAN+rVV10", "starting_structure": "a measured one from the Crystallography Open Database"}, "values": {"mean_charges_e": {"N": -1.37, "H": 0.07, "C": 0.17, "Bi": 1.38, "I": -0.49}, "charges_of_unlike_sites_e": {"H1": 0.07, "H2": 0.09, "H3": 0.08, "H4": 0.08, "H5": 0.09, "H6": 0.05, "H7": 0.08, "H8": 0.03, "H9": 0.08, "H10": 0.04, "H11": 0.03, "H12": 0.09, "C1": 0.53, "C2": -0.02, "C3": 0.51, "C4": 0.53, "C5": 0.0, "C6": -0.03, "C7": -0.02, "C8": 0.52, "C9": 0.02, "C10": 0.02, "C11": -0.01, "C12": -0.02, "I1": -0.47, "I2": -0.54, "I3": -0.47}, "mean_basin_volumes_Å3": {"N": 14.8, "H": 6.7, "C": 10.6, "Bi": 23.3, "I": 51.0}}, "ground_state": {"method": "r²SCAN+rVV10", "program": "our DFT code", "energy_above_hull_meV_per_atom": 170, "magnetic_order": "none"}, "notes_on_the_results": {"notes": ["The basins leave out 4% of the cell, where the density is under 0.001 electrons per bohr³.", "The remaining notes are on the crystal's structure and ground state.", "The ground state's band edges weren't searched for again with spin–orbit coupling, so its gap with that may be too wide."]}, "run_times": {"this_property": ["Our DFT code, r²SCAN+rVV10 single point with Bader charges (60 atoms, 48 k-points): 48 s on 16 vCPUs (AMD EPYC)."]}}